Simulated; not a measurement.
{"formula": "Y5Ga2Sb", "space_group": "I4/mcm", "property": "electric field gradients and quadrupole couplings", "method": {"name": "r²SCAN", "program": "dft", "known_error": "In our tests on 74 crystals, 83 quadrupole couplings of various elements lay typically 10% from the measured ones, and within 25% four times in five, though small ones can be far off."}, "notes": ["The gradients are for atoms at rest. Vzz is the tensor's principal value of largest size. A coupling is the size of eQVzz/h, for the isotope's tabulated quadrupole moment Q (Stone, IAEA, INDC(NDS)-0833, 2021). A site's number counts its element's sites in the structure's order.", "Spin–orbit coupling is left out, which can move the gradients at and beside Sb. In our tests it moved some heavy elements' by next to nothing, and Bi's in Bi₂Se₃ by over half."], "caution": "Some of these results are doubtful; see the notes after them.", "values": {"sites": {"Y1": {"Vzz_1e21_V_per_m2": 12.1, "asymmetry": 0.0}, "Y2": {"Vzz_1e21_V_per_m2": -4.52, "asymmetry": 0.23}, "Ga": {"Vzz_1e21_V_per_m2": -4.95, "asymmetry": 0.17, "isotope": "69Ga", "quadrupole_coupling_size_MHz": 20.5, "highest_NQR_line_MHz": 10.3}, "Sb": {"Vzz_1e21_V_per_m2": -5.6, "asymmetry": 0.0, "Vzz_axis": "along c (towards a neighbouring Y)", "isotope": "121Sb", "quadrupole_coupling_size_MHz": 73.5, "highest_NQR_line_MHz": 22.0}}}, "structure": {"cell": {"a": 8.081, "c": 12.99}, "sites": [["Y", "4c", 0, 0, 0], ["Y", "16l", 0.155, 0.655, 0.1422], ["Ga", "8h", 0.353, 0.853, 0], ["Sb", "4a", 0, 0, 0.25]], "relaxed_in": "r²SCAN", "starting_structure": "a calculated one from the Alexandria database"}, "ground_state": {"method": "r²SCAN", "program": "dft", "energy_above_hull_meV_per_atom": 11, "magnetic_order": "none"}, "notes_on_the_results": {"notes": ["By Löwdin's projections, Sb's p orbital along the axis of Vzz holds 1.33 electrons, and the two across it 1.30 each on average. These counts move charge from anions to cations, so they compare only between sites with like neighbours, and to about 0.03 electron. In our tests an imbalance of under 0.2 electron followed the gradient poorly.", "At Y1, Y2 and Ga, a coarser mesh of k-points may change the gradient by up to a quarter, or by 0.04 × 10²¹ V/m² where it is small."]}, "run_times": {"this_property": ["r²SCAN single point with electric field gradients (16 atoms, 432 k-points): 17 s on 16 vCPUs (AMD EPYC).", "r²SCAN single point with electric field gradients (16 atoms, 200 k-points): 23 s on 4 vCPUs (AMD EPYC).", "r²SCAN single point (16 atoms, 200 k-points): 37 s on 4 vCPUs (AMD EPYC).", "Together these used 8.5 vCPU-minutes."]}}